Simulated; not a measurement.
{"formula": "Cu3ScSe3", "space_group": "R-3", "property": "refractive index and optical absorption", "method": {"name": "r²SCAN by independent particles, moved to HSE06's gap, without excitons, local fields, phonons or spin–orbit coupling", "program": "dft", "known_error": "In our tests on 54 crystals with direct gaps over 1.2 eV, it missed the refractive index measured below the gap by 3% on average, while Abbe numbers were about a quarter too high, and absorption near the edge was often only half the measured."}, "notes": ["The onsets share the error of HSE06's gap. In our tests on 80 compounds of Cu or Ag, HSE06 missed the measured gap by 0.35 eV on average, and was usually too narrow.", "The remaining notes are on the crystal's structure and ground state.", "r²SCAN puts Cu's and Ag's filled d levels too high, so such a compound's gap is typically 0.6 to 1.1 eV too narrow, and can close."], "caution": "Some of these results are doubtful; see the notes after them.", "structure": {"cell": {"a": 6.813, "c": 19.297}, "sites": [["Cu", "18f", -0.0006, 0.3474, 0.1278], ["Sc", "6c", 0, 0, 0.3333], ["Se", "18f", 0.0011, 0.3297, 0.9221]], "relaxed_in": "r²SCAN", "starting_structure": "a calculated one from the Materials Project"}, "values": {"refractive_index_at_long_wavelengths": 3.19, "electronic_permittivity": 10.2, "refractive_index_at_589_nm": 3.93, "refractive_index_at_589_nm_by_polarisation": {"across c": 3.97, "along c": 3.93}, "birefringence_at_long_wavelengths": 0.236, "birefringence_at_589_nm": 0.039, "abbe_number": null, "onset_of_direct_absorption_at_1_per_μm_eV": 1.92, "onset_above_band_gap_eV": 0.25, "onset_of_direct_absorption_at_10_per_μm_eV": 2.21, "direct_absorption_at_589_nm_per_μm": 8.0, "efficiency_of_an_ideal_solar_cell_0.5_μm_thick_by_direct_absorption_percent": 20.8}, "ground_state": {"method": "r²SCAN", "program": "dft", "energy_above_hull_meV_per_atom": 24, "magnetic_order": "none"}, "notes_on_the_results": {"notes": ["Every transition is moved up by 0.74 eV, which makes the least direct gap 1.83 eV, as in HSE06. The band gap in HSE06 is 1.68 eV, and without phonons nothing is absorbed between the two.", "The transition across r²SCAN's least direct gap, at Γ, is weak: its Kane energy 2|p|²/m is 0.04 eV, as a mean over polarisations (0.05 across c and 0.00 along c). That is summed over the 2 transitions within about 0.03 eV of the lowest. The first transition at that point whose mean Kane energy is 1 eV or more lies 0.22 eV higher.", "Some polarisation reaches 1 per μm at 1.91 eV, and at 2.06 eV all of them do, a spread of 0.15 eV. By axis, it is first reached at 2.06 eV across c and 1.91 eV along c.", "Up to 9 eV, the mean ε₂, smoothed by 0.1 eV, has a peak of 14 at 3.2 eV.", "Light of 589 nm lies above the direct gap, so the index there is the real part of a complex one, which we haven't tested and which can change fast with the wavelength. The mean index rises by 0.2800 from 656 to 486 nm, for an Abbe number of 10.5, which doesn't count, since the crystal absorbs at or near those wavelengths.", "Sunlight (AM1.5G) offers 23.2 mA/cm² above the band gap of 1.68 eV, of which a film 500 nm thick on a mirror, with no reflection at its front, absorbs 16.5 by direct transitions. With only the radiative loss of a perfect absorber with that gap, a film's efficiency would be 20.8%.", "Spin–orbit coupling, which is left out, narrows the band gap by 0.08 eV, and may move the onsets by as much."]}, "run_times": {"this_property": ["HSE06 single point (14 atoms, 4×4×4 k-mesh): 44 s on 16 vCPUs (Intel Xeon).", "r²SCAN single point with independent-particle optics, 2 runs (14 atoms, 4×4×4 k-mesh): 19 s (1 k-point for the optics, 30 empty bands) and 33 min (62 empty bands, k·p interpolation between the k-points) on 4 vCPUs.", "Together these used 2.4 vCPU-hours."]}}